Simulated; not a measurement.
{"formula": "GeSe0.625Te0.375", "space_group": "Pnma", "property": "random alloy", "of": {"alloy": "GeSe1-xTex", "x": 0.375}, "method": {"name": "r²SCAN+rVV10 on a special quasirandom cell of 96 atoms, at 0 K and without the entropy of mixing; the gap is HSE06's without spin–orbit coupling, self-consistent on one k-point, plus what a dense mesh adds in the end members, and with degenerate band edges averaged", "program": "The DFT code, and icet 4.0 for the arrangement", "known_error": "In our tests on seven alloys with a gap and no moments, whose interaction parameters were between 0 and 0.25 eV, those lay 0.03 eV from measured or fitted values on average, usually above."}, "notes": ["The distances are means over each shared site's 3 nearest atoms.", "The formation energy is relative to diamond Ge, trigonal Se and trigonal Te."], "values": {"band_gap_eV": null, "end_members_gaps_in_this_structure_eV": {"GeSe": 1.36}, "mixing_energy_meV_per_atom": 17.4, "interaction_parameter_eV_per_shared_site": 0.148, "formation_energy_eV_per_atom": -0.126, "density_g_per_cm3": 5.52, "volume_Å3_per_atom": 25.57, "volume_above_vegards_law_percent": 3.0, "mean_nearest_neighbour_distances_Å": {"Ge–Se": 2.57, "Ge–Te": 2.75}}, "structure": {"cell": {"a": 11.301, "b": 3.917, "c": 4.621}, "sites": [["Ge", "4c", 0.1264, 0.25, 0.1061], [{"Se": 0.625, "Te": 0.375}, "4c", 0.3533, 0.25, 0.9856]], "relaxed_in": "r²SCAN+rVV10", "starting_structure": "one between the relaxed GeSe and GeTe, both begun in the structure of GeSe, which is a measured one from the Crystallography Open Database"}, "ground_state": {"method": "r²SCAN+rVV10", "program": "dft", "energy_above_hull_meV_per_atom": 51}, "notes_on_the_results": {"notes": ["Its gap in HSE06 has no value. Without exact exchange, this cell's gap was at least 0.10 eV narrower at other k-points than at those that were taken for its band edges, so the true edges lie elsewhere.", "In the form that it relaxes to, GeTe has a gap of 0.58 eV.", "GeTe keeps this space group, but differs much from GeSe in its atoms' places or its cell's shape, and the mixing energy and Vegard's law are taken from that form.", "Among measured and predicted phases the hull is of GeSe (R-3m) and GeTe (R-3m), and lies 34 meV per atom below those end members.", "The structure is the supercell's average, in GeSe's symmetry, and the atoms lie up to 0.22 Å from its sites. A learned potential took the relaxation's first steps, and DFT finished it.", "The GeSe on the hull lies 29 meV per atom below a measured form, which is in space group Pnma (COD 1528768)."]}, "run_times": {"this_property": ["r²SCAN+rVV10 single point (8 atoms, 50 k-points, spin-polarised): 8 s on 4 vCPUs (AMD EPYC 9R45).", "r²SCAN+rVV10 relaxation, 2 runs (8 atoms, 9 steps): 18 s (50 k-points) and 29 s (210 k-points) on 4 vCPUs.", "r²SCAN+rVV10 single point with band energies, 4 runs (8 atoms): from 6 s (60 k-points, bands at 11 k-points) to 15 s (60 k-points, bands at 84 k-points) on 4 vCPUs (Intel Xeon), summing to 38 s.", "The learned potential PET-MAD, first guess at the structure, which DFT may not use (8 atoms): 18 s on 4 vCPUs (AMD EPYC).", "r²SCAN+rVV10 single point, 4 runs (8 atoms): from 9 s (50 k-points, spin-polarised) to 13 s (96 k-points) on 4 vCPUs (AMD EPYC), summing to 43 s.", "r²SCAN+rVV10 relaxation, 5 runs: from 9 s (8 atoms, 100 k-points, 8 steps) to 3.6 min (96 atoms, 2×2×2 k-mesh, 7 steps) on 16 vCPUs (AMD EPYC), summing to 4.3 min.", "r²SCAN+rVV10 relaxation, 2 runs (8 atoms): 17 s (50 k-points, 8 steps) and 30 s (40 k-points, 15 steps) on 4 vCPUs (AMD EPYC).", "r²SCAN+rVV10 single point with band energies, 2 runs: 10 s (8 atoms, 120 k-points, bands at 132 k-points) and 76 s (96 atoms, 1 k-point, bands at 6 k-points) on 16 vCPUs (AMD EPYC).", "r²SCAN+rVV10 single point with band energies, 5 runs (8 atoms, 120 k-points): from 9 s (bands at 44 k-points) to 11 s (bands at 50 k-points) on 4 vCPUs (AMD EPYC), summing to 50 s.", "The learned potential PET-MAD, relaxations of the shaken end members, with the choice of their supercell (96 atoms): 56 s on 4 vCPUs (AMD EPYC).", "HSE06 single point with band energies, 4 runs (8 atoms, bands at 9 k-points): from 45 s (12 k-points) to 84 s (108 k-points) on 16 vCPUs (Intel Xeon), summing to 3.8 min.", "icet and the learned potential PET-MAD, search for a special quasirandom structure, and its relaxation to start DFT from (96 atoms): 1.8 min on 4 vCPUs (AMD EPYC).", "r²SCAN+rVV10+SOC single point with band energies, 2 runs (8 atoms, 12 k-points, bands at 9 k-points): 22 to 45 s each on 4 vCPUs (Intel Xeon).", "HSE06 single point with unfolded bands (96 atoms, 1 k-point, bands at 5 k-points): 87 min on 32 vCPUs (AMD EPYC).", "r²SCAN+rVV10+SOC single point with band energies (96 atoms, 1 k-point, bands at 2 k-points): 3.4 min on 16 vCPUs (AMD EPYC).", "Together these used 50 vCPU-hours.", "Its runs, timed or not, include those on its pure end members."]}}